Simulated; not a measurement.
{"formula": "NaScP2S6", "space_group": "Fdd2", "property": "a calculation that gave no result", "of": {"calculation": "a switching path"}, "method": {"name": "a switching path, for the crystal as relaxed in r²SCAN", "program": "The DFT code for the ground state"}, "notes": ["The remaining notes are on the crystal's structure and ground state.", "The gap in r²SCAN is typically 20 to 30% too narrow, by our tests."], "structure": {"cell": {"a": 8.277, "b": 11.262, "c": 21.775}, "sites": [["Na", "8a", 0, 0, 0], ["Sc", "8a", 0, 0, 0.3351], ["P", "16b", 0.1093, 0.4421, 0.6731], ["S", "16b", -0.0024, 0.2712, 0.8489], ["S", "16b", 0.0259, 0.2356, 0.5026], ["S", "16b", 0.0258, 0.2733, 0.667]], "relaxed_in": "r²SCAN", "starting_structure": "a calculated one from the Open Quantum Materials Database"}, "ground_state": {"method": "r²SCAN", "program": "dft", "energy_above_hull_meV_per_atom": 0, "magnetic_order": "none"}, "notes_on_the_results": {"notes": ["The polarisation would be the change from a reference, a non-polar structure halfway to the reversed crystal, and each one that DFT was given couldn't be relaxed, or changed too far as it relaxed. The search found only far references, which take a large shear, or a shift of over 1.2 Å for some atom or 0.56 Å as a root mean square. A real crystal may well not switch by so long a route. Of four far references that were found, DFT was given only the nearest two."]}, "run_times": {"this_calculation": ["The learned potential PET-OMat, screening of polarisation-switching paths (20 atoms, 4 paths): 31 s on 4 vCPUs (AMD EPYC).", "r²SCAN relaxation, 4 runs (20 atoms): from 11 s (90 k-points, 6 steps) to 76 s (24 k-points, 18 steps) on 16 vCPUs, summing to 2.1 min.", "r²SCAN single point, 2 runs (20 atoms, 192 k-points): 19 to 56 s each on 16 vCPUs (Intel Xeon).", "Together these used 56 vCPU-minutes."]}}